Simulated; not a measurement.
{"formula": "BaAg3In2", "space_group": "P6/mmm", "property": "electric field gradients and quadrupole couplings", "method": {"name": "r²SCAN", "program": "dft", "known_error": "In our tests on 74 crystals, 83 quadrupole couplings of various elements lay typically 10% from the measured ones, and within 25% four times in five, though small ones can be far off."}, "notes": ["The gradients are for atoms at rest. Vzz is the tensor's principal value of largest size. A coupling is the size of eQVzz/h, for the isotope's tabulated quadrupole moment Q (Stone, IAEA, INDC(NDS)-0833, 2021).", "Spin–orbit coupling is left out, which can move the gradients at and beside In. In our tests it moved some heavy elements' by next to nothing, and Bi's in Bi₂Se₃ by over half."], "caution": "Some of these results are doubtful; see the notes after them.", "values": {"sites": {"Ba": {"Vzz_1e21_V_per_m2": 1.87, "asymmetry": 0.0, "isotope": "137Ba", "quadrupole_coupling_size_MHz": 10.7, "highest_NQR_line_MHz": 5.35}, "Ag": {"Vzz_1e21_V_per_m2": 5.06, "asymmetry": 0.34}, "In": {"Vzz_1e21_V_per_m2": -10.6, "asymmetry": 0.0, "Vzz_axis": "along c", "isotope": "115In", "quadrupole_coupling_size_MHz": 197, "highest_NQR_line_MHz": 32.8}}}, "structure": {"cell": {"a": 6.107, "c": 4.607}, "sites": [["Ba", "1a", 0, 0, 0], ["Ag", "3g", 0.5, 0, 0.5], ["In", "2c", "1/3", "2/3", 0]], "relaxed_in": "r²SCAN", "starting_structure": "a calculated one from the Alexandria database"}, "ground_state": {"method": "r²SCAN", "program": "dft", "energy_above_hull_meV_per_atom": 80, "magnetic_order": "none"}, "notes_on_the_results": {"notes": ["By Löwdin's projections, In's p orbital along the axis of Vzz holds 0.95 electrons, and the two across it 0.73 each on average. These counts move charge from anions to cations, so they compare only between sites with like neighbours, and to about 0.03 electron. In our tests such counts followed large changes of a gradient, but not always those of about 10%.", "At Ba and Ag, a coarser mesh of k-points may change the gradient by up to a quarter, or by 0.04 × 10²¹ V/m² where it is small.", "The remaining notes are on the crystal's structure and ground state.", "Another structure of this formula, one from Alexandria in space group Cmcm, lies 29 meV per atom below the crystal."]}, "run_times": {"this_property": ["r²SCAN single point with electric field gradients (6 atoms, 3,528 k-points): 16 s on 16 vCPUs (AMD EPYC).", "r²SCAN single point with electric field gradients (6 atoms, 1,694 k-points): 39 s on 4 vCPUs (Intel Xeon).", "r²SCAN single point (6 atoms, 704 k-points): 21 s on 4 vCPUs (Intel Xeon).", "Together these used 8.3 vCPU-minutes."]}}